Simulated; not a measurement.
{"formula": "Na2AuSb", "space_group": "Cmcm", "property": "point defect", "of": {"defect": "interstitial Na"}, "method": {"name": "r²SCAN+rVV10 supercell at one k-point, searched from several starting structures in PBEsol, corrected for its size, and set against HSE06's band edges", "program": "VASP 6.6.1, with our DFT code for the band edges and the permittivity, and pydefect 0.10.1 for the correction"}, "notes": ["Charges from +1 to −1 were calculated, in a supercell of 48 atoms whose images lie 10.9 Å apart. There, at one mean-value k-point, away from Γ, VASP relaxed seven defect structures with PBEsol, and then, with r²SCAN+rVV10, the best at each charge that the defect held. A relaxation stops, often at its first step in the second functional, once it is predicted to gain under 4 meV more in the first or 8 meV in the second, and that gain is counted. One that runs out of steps may have up to 50 meV left. The size correction (after Kumagai and Oba) uses a static permittivity of 11 to 29 by axis.", "Only its likeliest places were calculated, so a lower one may have been missed. Only the nearest neighbours are listed, so longer bonds may be left out.", "The remaining notes are on the crystal's structure and ground state.", "Without spin–orbit coupling, a narrow gap in r²SCAN+rVV10 of a compound of Sb, Te, Hg or Tl can be too wide as well as too narrow.", "With spin–orbit coupling a gap in r²SCAN+rVV10 is usually too narrow, so it needn't be nearer the real one than the gap without."], "caution": "Some of these results are doubtful; see the notes after them.", "structure": {"cell": {"a": 9.181, "b": 7.519, "c": 5.82}, "sites": [["Na", "8g", 0.1784, 0.3365, 0.25], ["Au", "4a", 0, 0, 0], ["Sb", "4c", 0, 0.7019, 0.25]], "relaxed_in": "r²SCAN+rVV10", "starting_structure": "a measured one from the Crystallography Open Database"}, "values": {"host_band_gap_eV": 0.67, "stable_charges": [1, 0], "transition_levels": [{"charges": "+1/0", "above_valence_band_eV": 0.66, "below_conduction_band_eV": 0.01, "kind": "shallow donor"}], "formation_energy_with_fermi_level_at_valence_band_top_eV": {"+1": 0.35, "0": 1.01}, "formation_energy_with_fermi_level_in_mid_gap_eV": 0.68, "growth_for_these_energies": {"favours_the_defect": "most", "chemical_potentials_from_elements_at_0_K_eV": {"Na": -0.47}, "in_equilibrium_with": ["solid NaAu₂ from the Materials Project", "solid Na₃Sb from the Materials Project"]}, "opposite_growth": {"chemical_potentials_from_elements_at_0_K_eV": {"Na": -0.83}, "in_equilibrium_with": ["solid NaAuSb from Alexandria"], "adds_to_formation_energy_eV": 0.36}}, "ground_state": {"method": "r²SCAN+rVV10", "program": "our DFT code", "energy_above_hull_meV_per_atom": 0, "magnetic_order": "none"}, "notes_on_the_results": {"notes": ["Aligned by the mean electrostatic potential, HSE06's valence-band top lies 0.19 eV below r²SCAN+rVV10's, and its conduction-band bottom 0.02 eV below r²SCAN+rVV10's, whose gap is 0.49 eV with the supercell's settings. These values leave out spin–orbit coupling, which narrows the ground state's gap by 0.15 eV. Unless it is said below, a deep level stays put while those edges move, so its depth changes by that edge's shift.", "The level (+1/0) is shallow: no deeper state of its electron was found by a search that began in PBEsol, and a hydrogen-like model with a calculated band mass of 0.25 free-electron masses binds it by under 0.01 eV.", "At a charge of +1, it has 2 Au at 2.69 to 3.07 Å, 4 Na at 2.76 to 3.57 Å and 1 Sb at 3.01 Å, and one Na atom has moved 1.1 Å away from it.", "From its element at 0 K, whatever else that would form, it costs 0.47 eV less.", "With the Fermi level at the valence-band top, the formation energy is 3.12 eV at a charge of −1. By these runs that charge is never stable, and in a larger cell the defect may not keep it."], "on_the_method": {"known_error": "This sort of defect wasn't checked systematically, but donors' levels deeper than 0.1 eV were 0.4 eV from measured ones on average, and anion vacancies' 0.6 eV; formation energies were 0.5 eV off for Schottky and Frenkel pairs, nearly all in halides, and a like calculation of neutral oxygen vacancies was 0.8 eV off."}}, "run_times": {"this_property": ["Our DFT code, r²SCAN single point, 2 runs (8 atoms): 9 s (48 k-points) and 17 s (192 k-points) on 4 vCPUs (Intel Xeon).", "Our DFT code, r²SCAN single point with band energies, 2 runs (8 atoms, 120 k-points): 19 s (bands at 64 k-points) and 23 s (bands at 118 k-points) on 4 vCPUs (AMD EPYC).", "Our DFT code, HSE06 single point with band energies (8 atoms, 105 k-points, bands at 7 k-points): 1.9 min on 16 vCPUs (AMD EPYC).", "Our DFT code, r²SCAN single point with band energies (8 atoms, 108 k-points, bands at 4 k-points): 11 s on 4 vCPUs (AMD EPYC).", "Our DFT code, r²SCAN DFPT Γ-point phonons, permittivity and Born charges with their ground state (8 atoms, 192 k-points, 1,200-point k-mesh for the density and further k-points of its own for the field's response): 1.8 min on 16 vCPUs (AMD EPYC).", "pydefect, finite-size charge corrections, 7 runs: 2 to 3 s each on 4 vCPUs, summing to 19 s.", "Its runs, timed or not, include those on the perfect crystal, and any on an element, but not those behind its hull of competing phases."]}}